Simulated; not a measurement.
{"formula": "Fe5Co", "space_group": "Cmmm", "property": "magnetocrystalline anisotropy and orbital moments", "method": {"name": "r²SCAN with spin–orbit coupling, in the projected form, by second variation, summed by tetrahedra", "program": "dft", "known_error": "On 20 ferromagnetic metals in our tests, given their measured structures and orders, it had the measured easy direction for 16 and the anisotropy constant within a factor of two for 10, but another order can reverse its sign. r²SCAN has no unique form for spins that can tilt. On 60 random magnets with small cells, in the DFT code but with smearing, older PAW data and coarser k-meshes, the spin–orbit part in its multicollinear form, which we trust less, differed from the projected form's by a median of 21%, and had the other sign for 6. In the projected form, second variation came within 10% of self-consistent runs for 56 of the 58 of those that had both."}, "notes": ["The anisotropy field is 2K/M, the magnetic hardness is √(K/μ₀M²), and the bound on the energy product is for a coercivity as large as that field.", "The anisotropy is for 0 K, and includes the dipolar energy. We haven't tested the orbital moments against measurements.", "An element's sites are numbered as they come in the structure.", "The remaining notes are on the crystal's structure and ground state.", "r²SCAN puts the magnetic metals Cr, Fe and Co too low in energy beside many of their compounds, so one that has been made can seem unstable, most of all where that element is among its competing phases.", "r²SCAN can give a metal moments that are too large, or that the real one lacks, and can choose the wrong order."], "structure": {"cell": {"a": 4.028, "b": 12.098, "c": 2.844}, "sites": [["Fe", "2a", 0, 0, 0], ["Fe", "4i", 0, 0.3358, 0], ["Fe", "4j", 0, 0.168, 0.5], ["Co", "2c", 0.5, 0, 0.5]], "relaxed_in": "r²SCAN", "starting_structure": "a calculated one from the Alexandria database"}, "values": {"anisotropy_constant_MJ_per_m3": 0.25, "anisotropy_energy_meV_per_magnetic_atom": 0.018, "easy_axis": "b", "hard_axis": "a", "direction_is_clear_of_the_k_point_error": true, "anisotropy_field_T": 0.25, "magnetic_hardness_parameter": 0.22, "bound_on_the_energy_product_kJ_per_m3": 453, "spin_magnetisation_T": 2.53, "orbital_moments_μB": {"spins along b": {"Fe1": 0.051, "Fe2": 0.048, "Fe3": 0.05, "Co": 0.07}, "spins along c": {"Fe1": 0.05, "Fe2": 0.048, "Fe3": 0.05, "Co": 0.07}}}, "ground_state": {"method": "r²SCAN", "program": "dft", "energy_above_hull_meV_per_atom": 5, "magnetic_order": "ferromagnetic"}, "notes_on_the_results": {"notes": ["Spin–orbit coupling is added to the collinear state by second variation. In r²SCAN the spin moments within atomic spheres are Fe1 2.89, Fe2 2.81, Fe3 2.74, Co 1.91 μB. The magnetic atoms are taken to be those of Fe1, Fe2, Fe3 and Co.", "The easiest direction is b. Spins along c cost 0.0181 meV per magnetic atom more, and along a, the hardest, 0.0309. The barrier between the first two is K = 0.252 MJ/m³, to within about 0.097 from the k-points and how they are summed.", "In meV per magnetic atom, the energy along c less that along b is made of +0.0048 from spin–orbit coupling in second variation with smearing, +0.0140 from removing the smearing and −0.0006 from the dipolar fields between the atoms (without a sample's shape). Half the change in each element's spin–orbit energy is Fe +0.0096, Co −0.0051. That splits what two elements cause together equally between them, and would add up to the first part if second order were exact. The shares leave out what removing the smearing adds, so they are at best a rough guide to which element causes the anisotropy.", "Orbital moments are means over a site's atoms, projected on orthogonalised (Löwdin) atomic orbitals, in second variation, and positive where parallel to the atom's spin.", "The dipolar part is summed over the spin density of the run without spin–orbit coupling. It leaves out each atom's field on itself, taking an atom to be all the points that lie nearest to it.", "In its projected form, r²SCAN sees the spin density only along the direction that is being tested, so a tilt of the spins away from that direction has no exchange field.", "The finest k-mesh has 13,122 points. The directions' energies are summed on it by tetrahedra, which have no smearing but converge more slowly with the k-mesh. The density, the spin and orbital moments and the elements' shares have a Gaussian smearing of 0.1 eV. The PAW data and the cutoff, of 561 eV, are the defaults of the DFT code."]}, "run_times": {"this_property": ["r²SCAN single point (6 atoms, 486 k-points, spin-polarised): 17 s on 4 vCPUs (Intel Xeon).", "NumPy and SciPy, dipolar sum over the spin density: 3 s on 4 vCPUs (Intel Xeon).", "r²SCAN single point with force-theorem magnetic anisotropy, continued from the converged state, 2 runs (6 atoms, 486 k-points, spin-polarised): 2.8 min (3,888-point k-mesh for the non-self-consistent bands) and 6.3 min (13,122-point k-mesh for the non-self-consistent bands) on 4 vCPUs (Intel Xeon).", "Together these used 38 vCPU-minutes."]}}